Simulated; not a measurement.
{"formula": "Nb2O5", "space_group": "C2/m", "property": "Seebeck coefficient against doping and temperature", "of": {"carriers": "electrons"}, "method": {"name": "Boltzmann equation at a constant relaxation time, on HSE06's bands with spin–orbit coupling, as our own script fitted them to its levels and r²SCAN's", "program": "The DFT code and BoltzTraP2 26.3.1", "known_error": "In our only tests with gaps over 1 eV in r²SCAN, on three oxides and TiCoSb, whose gaps reach 2.2 eV, it fell short of all 14 measured coefficients, typically by a third. Our checks add no k-points between the lines that a note describes, so a value can occasionally be off by several times what they show, above all where many bands cross near an edge, as in a supercell."}, "notes": ["Each mass is that of one parabolic band with as many electrons and the same conductivity or Seebeck coefficient.", "The values without an axis are for grains of all orientations side by side. In so low a symmetry the axes are the conductivity's principal ones, which are found anew at each doping and temperature.", "While one sign of carrier conducts, the coefficient depends on how the relaxation time changes with energy, and not on its length. The second set of values has scattering in proportion to the density of states, which in doped crystals missed measurements by more, nearly always falling short, and sometimes had the wrong sign.", "The highest power factor is sought among the dopings of 10¹⁷ to 10²¹ per cm³ that give the coefficient the carriers' own sign, and leave the Fermi level within 0.5 eV of the gap.", "Doping only moves the Fermi level in the static crystal's bands, which is crude at 10²¹ per cm³. Phonon drag and polarons are left out, and whether the crystal can be so doped or so heated isn't calculated.", "The remaining notes are on the crystal's structure and ground state.", "The gap in r²SCAN is typically 20 to 30% too narrow, by our tests."], "values": {"net_doping_per_cm3": [1e+18, 1e+19, 1e+20, 1e+21], "seebeck_coefficient_microvolt_per_K": {"300 K": [-458, -264, -97, -15], "600 K": [-542, -345, -158, -28], "900 K": [-589, -391, -199, -44]}, "seebeck_coefficient_with_scattering_by_density_of_states_microvolt_per_K": {"300 K": [-408, -216, -63, 13], "600 K": [-496, -300, -121, 13], "900 K": [-544, -347, -157, 5]}, "seebeck_coefficient_by_axis_microvolt_per_K": {"best conducting": {"300 K": [-461, -268, -107, -19], "600 K": [-554, -357, -171, -36], "900 K": [-602, -405, -212, -54]}, "second": {"300 K": [-454, -260, -87, 23], "600 K": [-529, -332, -142, 25], "900 K": [-569, -371, -177, 14]}, "third": {"300 K": [-448, -253, -72, -33], "600 K": [-513, -315, -120, -30], "900 K": [-553, -354, -160, -33]}}, "conductivity_over_relaxation_time_1e18_per_ohm_m_s": {"300 K": [0.04, 0.39, 3.6, 20], "600 K": [0.036, 0.35, 3.3, 19], "900 K": [0.032, 0.31, 3.0, 18]}, "conductivity_over_relaxation_time_by_axis_1e18_per_ohm_m_s": {"best conducting": {"300 K": [0.07, 0.69, 6.7, 48], "600 K": [0.066, 0.66, 6.5, 46], "900 K": [0.063, 0.62, 6.1, 43]}, "second": {"300 K": [0.03, 0.3, 2.7, 7.8], "600 K": [0.025, 0.25, 2.2, 7.5], "900 K": [0.021, 0.2, 1.8, 6.9]}, "third": {"300 K": [0.02, 0.2, 1.6, 4.9], "600 K": [0.015, 0.15, 1.2, 4.3], "900 K": [0.012, 0.11, 0.96, 3.9]}}, "fermi_level_above_the_conduction_band_bottom_eV": {"300 K": [-0.07, -0.01, 0.09, 0.41], "600 K": [-0.2, -0.08, 0.07, 0.4], "900 K": [-0.36, -0.17, 0.03, 0.38]}, "conductivity_mass_in_electron_masses": {"300 K": [0.71, 0.71, 0.77, 1.4], "600 K": [0.79, 0.8, 0.85, 1.5], "900 K": [0.89, 0.9, 0.95, 1.6]}, "seebeck_mass_in_electron_masses": {"300 K": [0.76, 0.76, 0.75, 0.5], "600 K": [0.73, 0.73, 0.71, 0.46], "900 K": [0.7, 0.7, 0.68, 0.49]}, "highest_power_factor_over_relaxation_time_1e10_W_per_m_K2_s": {"300 K": 3.8, "600 K": 8.3, "900 K": 12}, "doping_at_that_power_factor_per_cm3": {"300 K": 5e+19, "600 K": 1e+20, "900 K": 1e+20}, "seebeck_coefficient_at_that_power_factor_microvolt_per_K": {"300 K": -144, "600 K": -161, "900 K": -169}, "gap_of_these_bands_eV": 3.04}, "structure": {"cell": {"a": 28.752, "b": 3.8, "c": 17.712, "beta": 125.08}, "sites": [["Nb", "4i", 0.0203, 0, 0.3707], ["Nb", "4i", 0.0613, 0, 0.1015], ["Nb", "4i", 0.0751, 0, 0.9024], ["Nb", "4i", 0.1122, 0, 0.6332], ["Nb", "4i", 0.1548, 0, 0.3714], ["Nb", "4i", 0.2079, 0, 0.9021], ["Nb", "4i", 0.2476, 0, 0.6325], ["Nb", "4i", 0.3417, 0, 0.8994], ["O", "4i", 0.015, 0, 0.9403], ["O", "4i", 0.0246, 0, 0.7828], ["O", "4i", 0.0522, 0, 0.6481], ["O", "4i", 0.0652, 0, 0.5004], ["O", "4i", 0.0919, 0, 0.3687], ["O", "4i", 0.102, 0, 0.2238], ["O", "4i", 0.1298, 0, 0.0742], ["O", "4i", 0.1447, 0, 0.9132], ["O", "4i", 0.1689, 0, 0.7802], ["O", "4i", 0.1875, 0, 0.6371], ["O", "4i", 0.2082, 0, 0.5012], ["O", "4i", 0.23, 0, 0.3581], ["O", "4i", 0.2734, 0, 0.0615], ["O", "4i", 0.2855, 0, 0.9148], ["O", "4i", 0.3041, 0, 0.7764], ["O", "4i", 0.3311, 0, 0.6404], ["O", "4i", 0.3764, 0, 0.3557], ["O", "4i", 0.4114, 0, 0.0551], ["O", "4i", 0.4255, 0, 0.9113], ["O", "4i", 0.4808, 0, 0.6472]], "relaxed_in": "r²SCAN", "starting_structure": "a calculated one from the Materials Project"}, "ground_state": {"method": "r²SCAN", "program": "dft", "energy_above_hull_meV_per_atom": 0, "magnetic_order": "none"}, "notes_on_the_results": {"notes": ["The bands are r²SCAN's, corrected by a fit to HSE06's own levels at 33 k-points. Near the edges the fit misses a point that is left out of it by about 3 meV, on average.", "The bands have a gap of 3.04 eV, against a gap of 2.14 eV in r²SCAN with spin–orbit coupling.", "The sums count the calculated bands' states within 1.2 eV of the band edges, with BoltzTraP2's limit on the Fermi function's argument (fd._FD_XMAX) set to 60. For the second set, our script finds the mean squared velocity at each energy in bins of 0.005 meV, on up to eight randomly shifted k-meshes.", "BoltzTraP2 interpolated the bands from 286 k-points that symmetry leaves distinct, and misses further points near the edges by about 1 meV. The crystal's lattice planes lie up to 14.5 Å apart, so each k-point near a band edge was put on a line of 16 across the zone, at right angles to those planes. As a check, the sums were repeated with lines of half as many, and with a Fourier series that is smoother from one line to the next, each time with other random shifts. That changes the given tables of Seebeck coefficients and conductivities by 4% or less, with a coefficient's size taken as at least 86 μV/K and at most 500."]}, "run_times": {"this_property": ["r²SCAN+SOC single point with band energies, 5 runs (56 atoms, 20 k-points): from 47 s (bands at 3 k-points) to 2.3 min (bands at 34 k-points) on 16 vCPUs (AMD EPYC), summing to 8.2 min.", "Gaussian-process model of a hybrid's correction to the bands, 3 runs: 1 to 2 s each on 4 vCPUs (AMD EPYC), summing to 4 s.", "HSE06+SOC single point with band energies, 5 runs (56 atoms, 5 k-points, bands at 6 k-points, light settings): 7.2 to 8.3 min each on 16 vCPUs (AMD EPYC), summing to 39 min.", "r²SCAN+SOC single point with band energies, 7 runs (56 atoms, 20 k-points): from 2.6 min to 3.2 min (both of those: bands at 34 k-points) on 16 vCPUs (Intel Xeon), summing to 19 min.", "BoltzTraP2, band interpolation and Boltzmann transport, 3 runs (56 atoms, 27 bands): from 19 s (150 irreducible k-points) to 28 s (286 irreducible k-points) on 4 vCPUs (AMD EPYC), summing to 69 s.", "Together these used 18 vCPU-hours."]}}